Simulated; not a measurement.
{"formula": "V2O3", "space_group": "C2/c", "property": "relaxed structure and ground state", "method": {"name": "PBE+U (U = 2.4 eV on V)", "program": "dft", "in_general": "The crystal is relaxed with density functional theory in a plane-wave PAW code, using PBE+U, with spin. That is PBE, a GGA functional, with Dudarev's U of 2.4 eV on V, 2.8 eV on Cr, 3.9 eV on Mn, 3.5 eV on Fe, 3.32 eV on Co, 6.2 eV on Ni, 4.38 eV on Mo and 6.2 eV on W. DFT starts from a learned potential's guess (PET-MAD or PET-OMat) where that lies near the starting structure, and from the starting structure too where the guess goes far. A few collinear magnetic orders are tried wherever a moment survives, and the relaxation keeps the starting symmetry unless such an order, or an order of the orbitals, lowers it. All this is at 0 K, for perfectly ordered crystals, without zero-point energy, spin–orbit coupling or long-range dispersion forces. Each U acts on the metal's d orbitals, made orthogonal to its neighbours' orbitals. The values are those that Wang et al. use (2021, Sci. Rep. 11, 15496), but we refitted V's, Cr's and Fe's to measured enthalpies, since theirs act on other orbitals and are too strong on these. With a U the d electrons can settle in several states, so the DFT code searches for the lowest within the cell. Where its orbitals have less symmetry than the crystal, the atoms are free to follow.", "caveats": ["The reference energies of O₂, F₂, Cl₂ and each metal with a U, and most values of U, were fitted to measured formation enthalpies, which may have included this crystal's."]}, "caution": "Some of these results are doubtful; see the notes after them.", "structure": {"cell": {"a": 8.722, "b": 5.12, "c": 5.598, "beta": 123.28}, "sites": [["V", "8f", 0.0962, 0.2472, 0.0494], ["O", "4e", 0, 0.0678, 0.25], ["O", "8f", 0.1522, 0.3999, 0.7573]], "relaxed_in": "PBE+U (U = 2.4 eV on V)", "starting_structure": "a measured one from the Crystallography Open Database", "before_relaxation": {"space_group": "R-3c", "cell": {"a": 4.942, "c": 14.016}, "sites": [["V", "12c", 0, 0, 0.1533], ["O", "18e", 0.3198, 0, 0.25]]}}, "values": {"volume_Å3_per_atom": 10.45, "density_g_per_cm3": 4.76, "formation_energy_eV_per_atom": -2.476, "band_gap_eV": 0.97, "least_direct_gap_eV": 1.08, "magnetic_order": "antiferromagnetic", "net_spin_moment_μB_per_formula_unit": 0.0, "largest_atomic_spin_moment_μB": 1.47}, "measured": ["Measured at an unlisted temperature: a = 8.610 Å, b = 5.003 Å, c = 5.543 Å and β = 122.98° (Rozier et al., Zeitschrift für anorganische und allgemeine Chemie 628, 1236, 2002; COD 1532125). The relaxed volume is 4.3% larger. In the measured cell, the relaxed fractional coordinates put every atom within 0.05 Å of its measured place.", "The calculation began from the structure of COD 1532124 (Rozier et al., Zeitschrift für anorganische und allgemeine Chemie 628, 1236, 2002)."], "notes_on_the_results": {"notes": ["Relaxed V₂O₃: space group C2/c, 10 atoms in the primitive cell, 10.45 Å³ per atom, 4.76 g/cm³", "The crystal began in space group R-3c with 10 atoms in the primitive cell, and lost some of that symmetry.", "Neighbours: V has 6 O at 1.96 to 2.14 Å [VO₆ octahedron, angles 78 to 102°]. O1 has 4 V (2 at 1.96 and 2 at 2.14 Å). O2 has 4 V at 1.99 to 2.10 Å. The shortest V–V distance is 2.81 Å.", "Formation energy: −2.476 eV per atom, from V's fitted energy and O₂'s fitted energy.", "Magnetism: antiferromagnetic, with no net moment. Spins are parallel out to 2.81 Å, and opposed in all of the V–V pairs at 2.92 Å and in all at 2.97 Å. The spins form alternating (010) layers, 2.6 Å apart. The moments within atomic spheres, whose radii are about 0.4 of each atom's shortest bond and so grow with it, are V ±1.47 μB.", "This is the lowest state found from 12 collinear starts. On the structure relaxed from parallel spins, rougher runs with fewer k-points give the states these energies in meV per V, by the share of V–V pairs that are opposed: all at 2.83 Å, all at 2.98 Å and none at 3.76 Å, −6.0; all at 2.83 Å, 2/3 at 2.98 Å and 1/3 at 3.76 Å, −3.7; parallel, 0; this order (none at 2.83 Å, 2/3 at 2.98 Å and 2/3 at 3.76 Å), +1.1. With each relaxed and with the full k-points, this state lies 18.3 meV per V below parallel spins. The order that is lowest in the list ends 11.8 meV per V above this one. The list leaves out further states, from +1.3 up. In the list, the state at 0 is a metal.", "This order ends lower than in the list, after a relaxation that strains the crystal by up to 2.4% and shifts atoms by up to 0.07 Å.", "Occupations of the d shells' natural orbitals, out of 1 for each spin, with U = 2.4 eV on V: V, majority 0.97, 0.96, 0.29, 0.23, 0.15 and minority 0.23, 0.20, 0.11, 0.08, 0.07.", "These electrons may settle in several states, and this is the lowest that a search found in this cell. Their orbitals have less symmetry than the starting structure, and the atoms were free to follow.", "Band gap (PBE+U): 0.97 eV, indirect. The least direct gap is 1.08 eV. That is in the zone of the magnetic cell, which is twice as large as the crystal's primitive cell and folds its bands."]}, "run_times": {"this_calculation": ["PBE+U single point, 23 runs: from 5 s (10 atoms, 200 k-points, light settings) to 3.6 min (20 atoms, 100 k-points, spin-polarised, light settings) on 4 vCPUs (Intel Xeon), summing to 15 min.", "PBE+U single point, 2 runs (20 atoms, 512 k-points, spin-polarised): 58 s to 3.9 min each on 16 vCPUs (Intel Xeon).", "PBE+U search for the lowest filling of the orbitals, 3 runs (spin-polarised, light settings): from 18 s (20 atoms, 12 k-points) to 2.4 min (10 atoms, 3×3×3 k-mesh) on 4 vCPUs (Intel Xeon), summing to 3.6 min.", "PBE+U relaxation, 4 runs (spin-polarised): from 29 s (10 atoms, 432 k-points, 6 steps) to 1.9 min (20 atoms, 90 k-points, 8 steps) on 16 vCPUs, summing to 5.8 min.", "PBE+U relaxation (10 atoms, 108 k-points, spin-polarised, 5 steps): 78 s on 4 vCPUs (Intel Xeon).", "PBE+U single point with band energies, 3 runs (20 atoms, 512 k-points, spin-polarised): from 50 s (bands at 15 k-points) to 2.5 min (bands at 42 k-points) on 16 vCPUs (Intel Xeon), summing to 4.7 min.", "Together these used 5.4 vCPU-hours."]}}